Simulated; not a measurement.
{"material": "amorphous Hf₈₀Si₂₀ oxynitride with 48% N", "family": "amorphous high-κ oxides", "design": {"base": "Hf", "second": "Si", "second_percent": 20, "third": null, "third_percent": 0, "fourth": null, "fourth_percent": 0, "nitrogen": 48}, "nominal_atomic_percent": {"Hf": 30.62, "N": 29.63, "O": 32.1, "Si": 7.65}, "method": "One cell of this glass, which learned potentials quenched from the melt and DFT then relaxed. One cell's values scatter about the glass's. Springs kept the hot anions from pairing. So fast a quench leaves more disorder than a real glass has, and the composition may really crystallise or unmix. VASP then calculated the cells in r²SCAN+rVV10 at one k-point, without spin. A cell counts as relaxed if no force is over 0.15 eV/Å. A learned potential proposes how the ions follow a strain or a field, and directions in which it slides are pinned. That can leave one cell's modulus a fifth too high. The moduli are Voigt's averages, an upper bound. Neighbours are counted within 1.32 times the cation's usual distance to its three nearest anions, and their means are over the cations. The mean bond length averages each kind of bond's median. The formation energy is from the elements' crystals and molecules, whose runs had their own cutoff and k-meshes, with no correction. The electrons' responses are plain r²SCAN's. The spectrum is of independent electrons on a finer mesh, with the empty bands raised by HSE06's shift. Tauc's line is fitted where α is 30,000 to 200,000 per cm, and no gap is given where it ends well below the cells' lowest transitions. The index is at 633 nm, from ε∞ in a finite field, with that spectrum's dispersion.", "check_against_measurements": {"summary": "Against measurements on dense films and bulk glasses of oxides and oxynitrides, this method's mean error, and its root-mean-square error in a change, were: density 1% low and 5% (45 cases); Young's modulus 18% low and 21% (29 cases); index 1% high and 3% (34 cases); dielectric constant κ 3% low and 37% (76 cases); Tauc gap 13% low and 23% (31 cases, and 1 with no value). Over amorphous materials of all sorts, they were 1% high and 2% for 50 bond lengths, and 1% high and 13% for 53 coordination numbers. No formation energy or thermal conductivity was compared.", "properties": {"density": {"bar": "met", "least_change_taken_as_resolved": "12%"}, "Young's modulus": {"bar": "missed, with an error in a change of 21% (23% among films), against a bar of 11% and 64% for predicting no change", "least_change_taken_as_resolved": "26%"}, "refractive index": {"bar": "missed, with an error in a change of 4.1% among films, against a bar of 3.5% and 19% for predicting no change", "least_change_taken_as_resolved": "7%"}, "dielectric constant κ": {"bar": "missed, with an error in a change of 37% (45% among films), against a bar of 15% and 90% for predicting no change", "least_change_taken_as_resolved": "57%"}, "Tauc gap": {"bar": "missed, with an error in a change of 23%, against a bar of 9% and 39% for predicting no change", "least_change_taken_as_resolved": "26%"}, "mean bond length": {"bar": "missed, with an error in a change of 2.7% among films, against a bar of 2% and 22% for predicting no change", "least_change_taken_as_resolved": "4%"}, "mean coordination number": {"bar": "missed, with an error in a change of 13% (15% among films), against a bar of 10% and 69% for predicting no change", "least_change_taken_as_resolved": "17%"}}}, "atoms_in_the_cell": {"Hf": 31, "N": 30, "O": 33, "Si": 8}, "density_g_per_cm3": 8.758, "youngs_modulus_gpa": 137.782, "mean_coordination": 5.538, "mean_bond_length_angstrom": 2.066, "formation_energy_ev_per_atom": -2.563, "static_dielectric_constant": 22.818, "refractive_index": 2.346, "tauc_gap_ev": 3.628, "bulk_modulus_gpa": 130.514, "shear_modulus_gpa": 52.031, "electronic_dielectric_constant": 5.213, "hse06_gap_between_levels_at_gamma_ev": 3.434, "failures": [], "structure_from_the_learned_potential": {"cubic_cell_side_angstrom": 10.849, "positions_angstrom": {"Hf": [[2.839, 1.722, 7.48], [2.165, 6.903, 7.994], [7.105, 1.297, 7.429], [7.09, 4.58, 9.566], [8.522, 1.509, 4.279], [6.756, 9.674, 3.518], [9.304, 6.904, 7.203], [3.557, 0.744, 10.581], [1.274, 5.623, 1.647], [9.716, 6.067, 4.148], [3.589, 8.066, 10.776], [9.19, 9.615, 6.013], [4.37, 4.857, 6.127], [0.455, 8.623, 0.401], [3.188, 3.214, 2.695], [10.286, 1.578, 7.473], [7.104, 3.73, 2.359], [5.304, 1.817, 4.812], [7.496, 4.029, 6.21], [2.654, 10.764, 2.613], [9.03, 6.002, 0.736], [8.977, 9.383, 9.146], [9.01, 0.358, 1.311], [4.22, 6.718, 3.266], [5.99, 7.437, 8.623], [3.391, 8.551, 5.587], [3.581, 4.329, 9.596], [1.0, 2.786, 0.236], [6.428, 7.119, 5.703], [10.708, 4.658, 8.883], [0.662, 8.462, 3.692]], "N": [[10.132, 2.864, 4.172], [8.815, 0.156, 7.844], [3.21, 6.533, 6.264], [7.138, 3.116, 4.325], [10.771, 4.899, 0.171], [3.34, 10.603, 8.677], [7.755, 8.12, 7.89], [8.648, 10.497, 3.178], [1.552, 1.476, 3.549], [4.292, 0.624, 6.388], [5.503, 5.674, 4.589], [10.172, 7.861, 5.152], [4.758, 7.086, 1.361], [10.674, 6.978, 2.382], [10.374, 0.285, 5.43], [5.171, 2.979, 2.212], [10.442, 1.793, 1.441], [7.057, 6.576, 10.551], [2.594, 1.575, 1.299], [6.012, 5.661, 7.416], [5.46, 0.757, 0.336], [5.989, 0.074, 8.612], [1.262, 2.185, 6.127], [2.583, 7.931, 3.746], [7.517, 1.732, 1.968], [5.596, 8.819, 10.357], [5.097, 0.332, 3.14], [4.947, 8.661, 7.178], [8.276, 5.895, 5.663], [1.678, 8.56, 9.533]], "O": [[3.13, 9.879, 0.781], [0.843, 9.778, 2.152], [2.015, 7.238, 0.84], [10.814, 2.619, 9.265], [0.473, 5.033, 4.866], [8.635, 2.255, 6.255], [7.577, 8.695, 5.065], [3.8, 3.192, 4.71], [5.17, 8.349, 4.377], [7.781, 10.39, 10.619], [3.573, 3.597, 7.614], [1.003, 0.32, 8.048], [0.285, 6.318, 7.64], [2.932, 5.21, 2.926], [5.848, 2.867, 6.536], [3.894, 6.576, 9.32], [2.044, 10.256, 4.766], [7.644, 3.07, 8.333], [8.377, 5.48, 2.631], [1.05, 3.67, 2.324], [10.203, 8.803, 7.646], [8.88, 5.496, 8.699], [9.674, 7.72, 10.533], [7.002, 0.465, 5.398], [2.634, 4.217, 0.536], [2.663, 2.325, 9.557], [7.007, 8.467, 1.924], [5.381, 3.829, 10.089], [8.025, 4.177, 0.425], [1.815, 5.082, 8.928], [10.283, 10.241, 10.631], [1.988, 8.856, 7.039], [10.369, 3.77, 6.95]], "Si": [[1.843, 9.799, 8.378], [0.241, 2.356, 2.883], [1.091, 0.778, 5.033], [6.202, 10.43, 10.22], [5.787, 1.382, 1.881], [0.221, 3.548, 5.473], [4.723, 10.314, 7.627], [6.226, 7.667, 0.728]]}}, "structure_relaxed_by_dft": {"cubic_cell_side_angstrom": 10.833, "positions_angstrom": {"Hf": [[2.85, 1.733, 7.474], [2.163, 6.878, 7.991], [7.008, 1.272, 7.342], [7.08, 4.519, 9.554], [8.535, 1.498, 4.236], [6.738, 9.642, 3.541], [9.306, 6.928, 7.172], [3.557, 0.745, 10.55], [1.28, 5.637, 1.688], [9.66, 6.077, 4.13], [3.575, 8.074, 10.751], [9.165, 9.634, 6.001], [4.384, 4.806, 6.109], [0.449, 8.595, 0.428], [3.143, 3.208, 2.706], [10.231, 1.589, 7.466], [7.078, 3.74, 2.368], [5.339, 1.902, 4.715], [7.574, 4.026, 6.243], [2.666, 10.745, 2.611], [9.011, 6.004, 0.73], [8.98, 9.385, 9.132], [9.015, 0.34, 1.3], [4.215, 6.715, 3.273], [6.005, 7.39, 8.652], [3.375, 8.53, 5.577], [3.583, 4.347, 9.605], [0.991, 2.801, 0.218], [6.4, 7.109, 5.719], [10.676, 4.668, 8.873], [0.628, 8.495, 3.707]], "N": [[10.133, 2.871, 4.165], [8.766, 0.156, 7.798], [3.227, 6.508, 6.264], [7.191, 3.152, 4.324], [10.767, 4.908, 0.163], [3.322, 10.572, 8.646], [7.755, 8.093, 7.904], [8.657, 10.44, 3.156], [1.582, 1.506, 3.545], [4.383, 0.686, 6.418], [5.506, 5.65, 4.563], [10.128, 7.853, 5.162], [4.731, 7.058, 1.352], [10.634, 7.016, 2.355], [10.364, 0.279, 5.373], [5.158, 2.904, 2.35], [10.438, 1.786, 1.436], [7.035, 6.552, 10.526], [2.606, 1.576, 1.29], [6.026, 5.624, 7.425], [5.459, 0.758, 0.348], [5.982, 0.065, 8.624], [1.244, 2.212, 6.129], [2.546, 7.926, 3.742], [7.514, 1.724, 1.999], [5.588, 8.802, 10.367], [5.099, 0.286, 3.138], [4.962, 8.634, 7.167], [8.254, 5.911, 5.645], [1.666, 8.548, 9.518]], "O": [[3.132, 9.873, 0.784], [0.847, 9.788, 2.151], [2.013, 7.214, 0.81], [10.768, 2.623, 9.24], [0.457, 5.052, 4.84], [8.609, 2.198, 6.231], [7.552, 8.679, 5.097], [3.754, 3.179, 4.722], [5.15, 8.328, 4.372], [7.781, 10.374, 10.615], [3.634, 3.57, 7.634], [0.997, 0.331, 8.007], [0.276, 6.329, 7.676], [2.935, 5.205, 2.924], [5.86, 2.928, 6.446], [3.87, 6.549, 9.311], [2.076, 10.277, 4.776], [7.6, 3.01, 8.307], [8.34, 5.483, 2.622], [1.038, 3.672, 2.299], [10.202, 8.82, 7.626], [8.831, 5.453, 8.643], [9.646, 7.715, 10.513], [7.006, 0.464, 5.307], [2.629, 4.214, 0.546], [2.647, 2.322, 9.54], [7.008, 8.41, 1.947], [5.372, 3.801, 10.136], [8.026, 4.166, 0.432], [1.821, 5.017, 8.866], [10.291, 10.226, 10.604], [1.989, 8.822, 7.022], [10.268, 3.792, 6.905]], "Si": [[1.814, 9.778, 8.35], [0.248, 2.36, 2.874], [1.096, 0.808, 5.023], [6.201, 10.409, 10.223], [5.791, 1.346, 1.895], [0.22, 3.562, 5.464], [4.725, 10.287, 7.622], [6.21, 7.637, 0.743]]}}, "run_times": ["melt and quench on the learned potential PET-MAD-S 1.6 (with VASP's single points, to correct its pressure), 6 runs (99 to 102 atoms): 3,914 to 8,145 s each on 4 vCPUs (AMD EPYC, Intel Xeon).", "r²SCAN+rVV10 relaxation in VASP, 6 runs (99 to 102 atoms): 316 to 961 s each on 16 vCPUs (AMD EPYC, Intel Xeon).", "r²SCAN response to a field in VASP, 4 runs (99 to 102 atoms): 1,296 to 3,538 s each on 16 vCPUs (AMD EPYC).", "r²SCAN+rVV10 force constants in VASP, 4 runs (99 to 102 atoms): 484 to 771 s each on 16 vCPUs (AMD EPYC, Intel Xeon).", "r²SCAN+rVV10 elastic constants in VASP, 6 runs (99 to 102 atoms): 747 to 1,681 s each on 16 vCPUs (AMD EPYC, Intel Xeon).", "HSE06 levels in VASP, 4 runs (99 to 102 atoms): 194 to 313 s each on 16 vCPUs (AMD EPYC).", "r²SCAN optical spectrum in VASP, 4 runs (99 to 102 atoms): 438 to 813 s each on 16 vCPUs (AMD EPYC, Intel Xeon)."]}